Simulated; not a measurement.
{"formula": "Ti4PN3", "space_group": "P6_3/mmc", "property": "optical response and colour of a metal", "method": {"name": "r²SCAN", "program": "dft", "known_error": "In our tests on 21 metals, its reflectance near 633 nm missed the measured one by 4 percentage points in the median, but by 19 to 28 in copper, TiN and AuAl₂, and in an earlier test by 38 in VN."}, "notes": ["The spectrum is that of independent particles, without local fields or spin–orbit coupling. The free electrons' damping isn't calculated, but taken as 0.1 eV. The transitions between bands are smeared by 0.1 eV, and their lifetimes, which would smooth peaks and dips, are left out.", "A reflectance is a flat surface's at normal incidence, and the colour is that of its mirror reflection in daylight. They and ε are means over polarisations. The film is free-standing and has that mean ε, and the sunlight is AM1.5G. The sphere is far smaller than the wavelength, and a value for a range is a mean over photon energy.", "The lowest plasmon is taken as the first energy at which ε₁ rises through zero with an ε₂ under 2, or under 5 if that zero is sharp. The strongest peak of energy loss can lie far higher. Over 8 eV ε₁ often grazes zero, so the plasmon can be many eV wide, and another zero could have counted. Its energy hasn't been tested against measurement."], "values": {"unscreened_plasma_energy_of_free_electrons_eV": 3.05, "least_unscreened_plasma_energy_over_polarisations_eV": 2.89, "polarisation_of_plasmon_and_onset": "along c", "lowest_plasmon_eV": 16.05, "interband_onset_eV": null, "reflectance_percent": {"450 nm": 51, "550 nm": 64, "633 nm": 73, "650 nm": 74}, "permittivity_at_633_nm": {"ε1": -16, "ε2": 15}, "interband_ε2": {"0.5 eV": 102, "0.75 eV": 66, "1 eV": 63, "1.25 eV": 42, "1.5 eV": 40, "2 eV": 14, "3 eV": 7.4, "5 eV": 8.4}, "plasmonic_quality_−ε1/ε2_at_633_nm": 1.0, "colour_CIELAB": {"L*": 84, "a*": 2, "b*": 13, "C*": 13}, "sunlight_absorbed_by_an_opaque_piece_percent": 34, "daylight_through_a_10_nm_film_percent": 33, "width_of_hyperbolic_range_eV": 0.0, "absorption_of_a_small_sphere_in_water_um2_per_um3": {"400 to 700 nm": 25, "700 to 1350 nm": 3.2}, "mean_interband_ε2_from_800_to_2500_nm": 58}, "structure": {"cell": {"a": 3.06, "c": 21.176}, "sites": [["Ti", "4e", 0, 0, 0.1679], ["Ti", "4f", "1/3", "2/3", 0.0588], ["P", "2c", "1/3", "2/3", 0.25], ["N", "2a", 0, 0, 0], ["N", "4f", "1/3", "2/3", 0.6135]], "relaxed_in": "r²SCAN", "starting_structure": "a calculated one from the Open Quantum Materials Database"}, "ground_state": {"method": "r²SCAN", "program": "dft", "energy_above_hull_meV_per_atom": 54, "magnetic_order": "none"}, "notes_on_the_results": {"notes": ["The free electrons' plasma energy is 3.05 eV (2.9 across c and 3.3 along c). The plasmon is given for light polarised along c, where the crystal conducts best. That polarisation's ε₁ first rises through zero at 0.91 eV, but with an ε₂ of 51 that is too damped to count as a plasmon. The lowest zero that is sharp, or has little loss, is the plasmon at 16.05 eV.", "For light polarised along c, the ε₂ of the transitions between bands is already over 1 at 0.3 eV, the lowest energy that is looked at, so no onset is given. A clear window, in which it stays under 1 just above the plasmon, is looked for only where the plasmon lies under 5 eV.", "At 633 nm, depending on the polarisation, it reflects 71% across c and 78% along c, a contrast of 7 points.", "Between 0.5 and 5 eV, a small sphere of it in water absorbs with its most prominent peak at 3.32 eV, where its cross-section for each volume is 51 μm² per μm³ and ε is −1.2 + 5.4i for the polarisation that absorbs most. The sphere's plasmon needs ε₁ near −3.5 and a small ε₂.", "From 0.92 eV to 1.32 eV, ε₁ is negative for one polarisation and positive for another, and that is the widest of several such stretches. But to count as hyperbolic it has to be larger in size than ε₂ in both, and no such range is 0.05 eV wide. Within that stretch it comes nearest at 1.16 eV, where ε is −24 + 47i across c and 2.2 + 49i along c."]}, "run_times": {"this_property": ["r²SCAN single point with independent-particle optics (16 atoms, 392 k-points, 168 bands, k·p interpolation between the k-points): 65 s on 4 vCPUs (AMD EPYC)."]}}